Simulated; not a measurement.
{"formula": "La2SiO4Se", "space_group": "Pbcm", "property": "electronic permittivity and Born charges", "method": {"name": "HSE06 perturbation theory, with the ions held, on the structure from r²SCAN", "program": "dft", "known_error": "In our tests of HSE06 on 19 crystals without moments, the electronic permittivity was typically 2% from the measured one, and at worst 35% too low."}, "notes": ["Those differ slightly, which adds to the error of any difference between the runs, and can by itself fail a check.", "The indices and the reflectance, at normal incidence, hold well below the gap and above the vibrations, and the polarisability is by Clausius and Mossotti's relation. A single permittivity is a mean over directions, and the single index and the reflectance follow from the mean electronic permittivity. The principal indices are listed lowest first, and the birefringence is their spread.", "Tensors have x along a and y in the plane of a and b, and a Born tensor is that of the atom at its site's listed position, with a row for each direction of the field. An element's sites are numbered in the structure's order.", "The structure's stability wasn't tested in HSE06.", "The remaining notes are on the crystal's structure and ground state.", "The gap in r²SCAN is typically 20 to 30% too narrow, by our tests."], "caution": "Some of these results are doubtful; see the notes after them.", "structure": {"cell": {"a": 6.303, "b": 7.346, "c": 11.221}, "sites": [["La", "4c", 0.1067, 0.25, 0], ["La", "4d", 0.3754, 0.5381, 0.25], ["Si", "4c", 0.6114, 0.25, 0], ["O", "8e", 0.2341, 0.5789, 0.0325], ["O", "8e", 0.4529, 0.2313, 0.6154], ["Se", "4d", 0.0803, 0.8989, 0.25]], "relaxed_in": "r²SCAN", "starting_structure": "a calculated one from the Materials Project"}, "values": {"electronic_permittivity": 4.62, "refractive_index": 2.15, "principal_refractive_indices": [2.141, 2.151, 2.156], "birefringence": 0.015, "reflectance_below_the_gap": 0.133, "electronic_polarisability_Å3_per_formula_unit": 17.0, "electronic_permittivity_tensor": [[4.65, 0, 0], [0, 4.58, 0], [0, 0, 4.63]], "born_charges_e": [{"site": "La1", "mean": 4.26, "tensor": [[4.21, 0, 0], [0, 4.23, 0], [0, 0.17, 4.33]]}, {"site": "La2", "mean": 4.17, "tensor": [[4.35, -0.19, 0], [-0.11, 4.21, 0], [0, 0, 3.96]]}, {"site": "Si", "mean": 3.34, "tensor": [[3.74, 0, 0], [0, 2.71, -0.05], [0, -0.23, 3.58]]}, {"site": "O1", "mean": -2.34, "tensor": [[-2.23, -0.27, -0.12], [-0.32, -2.51, 0.24], [-0.13, 0.21, -2.28]]}, {"site": "O2", "mean": -2.38, "tensor": [[-2.7, -0.43, 0.01], [-0.25, -1.94, 0.13], [-0.04, 0.07, -2.51]]}, {"site": "Se", "mean": -2.32, "tensor": [[-2.45, 0.27, 0], [0.28, -2.24, 0], [0, 0, -2.28]]}]}, "ground_state": {"method": "r²SCAN", "program": "dft", "energy_above_hull_meV_per_atom": 0, "magnetic_order": "none"}, "notes_on_the_results": {"notes": ["The field's k-mesh was a little too coarse. So HSE06's response is corrected by two thirds of the change that r²SCAN shows from that mesh to a converged one, since HSE06's electronic permittivity changed by about that share in our tests. Uncorrected, the mean electronic permittivity is 4.59."]}, "run_times": {"this_property": ["HSE06 single point (32 atoms, 12 k-points): 45 s on 16 vCPUs (AMD EPYC).", "HSE06 DFPT permittivity and Born charges with their ground state (32 atoms, 12 k-points): 17 min on 32 vCPUs (AMD EPYC).", "r²SCAN DFPT permittivity and Born charges with their ground state (32 atoms, 12 k-points): 2.3 min on 16 vCPUs (AMD EPYC).", "r²SCAN DFPT permittivity and Born charges with their ground state (32 atoms, 36 k-points, further k-points of its own for the field's response): 73 s on 16 vCPUs (AMD EPYC).", "Together these used 10 vCPU-hours."]}}